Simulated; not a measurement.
{"formula": "Y2RuPdAl4", "space_group": "Amm2", "property": "orbital make-up of the electronic states", "method": {"name": "r²SCAN, with Löwdin's projections of the states", "program": "our DFT code", "known_error": "In our tests on 61 crystals, our DFT code and VASP agreed within 0.05 eV on a centre and 1 point on a share nine times in ten, but another choice of orbitals often changes a share by 10 to 60% of itself, and typically moves a centre by 0.1 eV, or by 0.3 for an early metal's d and 0.7 for a metal's p."}, "notes": ["Our DFT code projects the states on free atoms' orbitals, made orthogonal by Löwdin's method, and our own script averages over energy, so counts and shares are approximate.", "A shell's centre is the mean energy of the middle 80% of its filled states, over all its element's atoms, and its marks are the means around their 10% and 90% points. Its count includes its share of the bonds, so a formally empty shell has one too.", "Energies are from the Fermi level, and states are counted down to −12 eV, or −17 for Y 4d and Al 3p. A shell may have gaps between its marks, so its centre is a mean and needn't be a level. Weight in a distant band can pull a mark far out, and the centre too.", "Densities of states are of both spins, and are converged to about 5%, except beside narrow peaks and in dips. Those at the Fermi level are averaged over about 0.1 eV, so beside a steep edge they take in its tail.", "The rest of the states lies in shells that aren't named, such as most elements' outer s, or in no orbital, as between the atoms. Most metals' empty p shells aren't projected on, so their neighbours' counts and shares take in part of that weight.", "The d shell of Y is wide enough to take in part of the neighbours' states, so its weight in the filled states and at the Fermi level can be too high."], "structure": {"cell": {"a": 7.113, "b": 4.196, "c": 10.198}, "sites": [["Y", "2a", 0, 0, 0], ["Y", "2b", 0.5, 0, 0.1294], ["Ru", "2a", 0, 0, 0.2754], ["Pd", "2b", 0.5, 0, 0.8491], ["Al", "4c", 0.1924, 0, 0.7187], ["Al", "4c", 0.304, 0, 0.4097]], "relaxed_in": "r²SCAN", "starting_structure": "a calculated one from the Open Quantum Materials Database"}, "values": {"filled_shells": {"Y 4d": {"electrons_per_atom": 2.0, "centre_eV": -2.32, "lower_mark_eV": -5.8, "upper_mark_eV": -0.3}, "Ru 4d": {"electrons_per_atom": 7.7, "centre_eV": -2.12, "lower_mark_eV": -3.9, "upper_mark_eV": -0.8}, "Pd 4d": {"electrons_per_atom": 9.3, "centre_eV": -4.06, "lower_mark_eV": -5.3, "upper_mark_eV": -2.5}, "Al 3p": {"electrons_per_atom": 2.2, "centre_eV": -2.8, "lower_mark_eV": -6.2, "upper_mark_eV": -0.5}}, "states_at_the_fermi_level_per_eV_per_atom": 0.59, "mean_states_per_eV_per_atom_in_ranges_from_the_fermi_level": {"−1.5 to 0 eV": 0.63, "−0.3 to 0 eV": 0.59, "0 to 0.3 eV": 0.6, "0 to 1.5 eV": 0.39}, "shares_at_the_fermi_level_percent": {"Al 3p": 38, "Y 4d": 33, "Ru 4d": 14, "Pd 4d": 3, "the rest": 12}, "states_at_the_fermi_level_per_eV_per_atom_of_its_element": {"Y 4d": 0.79, "Ru 4d": 0.66, "Pd 4d": 0.15, "Al 3p": 0.45}}, "ground_state": {"method": "r²SCAN", "program": "our DFT code", "energy_above_hull_meV_per_atom": 56, "magnetic_order": "none"}, "notes_on_the_results": {"notes": ["Within 1.5 eV of the Fermi level the density of states, per eV and atom and averaged over about 0.1 eV, is highest (0.78) at −1.25 eV. Within 1.5 eV of the Fermi level it is lowest (0.24) at +0.90 eV."]}, "run_times": {"this_property": ["Our DFT code, r²SCAN single point with density of states (8 atoms, 405 k-points, 2,601-point k-mesh for the density of states): 28 s on 16 vCPUs (AMD EPYC)."]}}